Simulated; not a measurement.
{"formula": "Sm5Ga3", "space_group": "I4/mcm", "property": "phonon-limited electrical resistivity", "method": {"name": "An attempt at harmonic phonons and their coupling to each spin's electrons by linear response in PBEsol, without spin–orbit coupling", "program": "our DFT code", "known_error": "It leaves out magnons and disorder of the spins, and in our tests it gave 0.24 to 0.79 times the measured resistivities of seven magnets that are ordered at 300 K, and Fe's current a polarisation of 21%, against 77% measured in a film (arXiv:2412.20531), but no crystal in those tests has 4f moments."}, "notes": ["It's in PBEsol since we don't run r²SCAN's linear response on magnets.", "The remaining notes are on the crystal's structure and ground state.", "Sm is calculated as trivalent, with its 4f electrons held in the core, so their moment and levels are left out. Its PAW file is pslibrary's, regenerated with an added f projector that was set by agreement with VASP."], "caution": "The crystal's structure or ground state is in some doubt; see the notes after the results.", "structure": {"cell": {"a": 7.767, "c": 14.418}, "sites": [["Sm", "4c", 0, 0, 0], ["Sm", "16l", 0.1732, 0.6732, 0.1479], ["Ga", "4a", 0, 0, 0.25], ["Ga", "8h", 0.3821, 0.8821, 0]], "relaxed_in": "r²SCAN", "starting_structure": "a calculated one from the Materials Project"}, "values": {"resistivity_300K_microohm_cm": null}, "ground_state": {"method": "r²SCAN", "program": "our DFT code", "energy_above_hull_meV_per_atom": 12, "magnetic_order_without_4f_moments": "ferromagnetic", "kind_of_order_is_decided_in_this_method": false}, "notes_on_the_results": {"notes": ["No value is given. PBEsol loses its moments, so the response would be of another state than the ground state's. Either state may be the real one.", "The remaining notes are on the crystal's structure and ground state.", "Another structure of this formula, a measured one (COD 2015028) in space group P4/ncc, lies 10 meV per atom below the crystal.", "The magnetic order is undecided, since the lowest states are too close to rank with confidence. DFT often gives a metal weak moments, outside its 4f shells, that the real one lacks, so this one's may not be real. In the real crystal, ordered 4f spins can induce such weak moments, and set their order."]}, "run_times": {"this_property": ["Our DFT code, PBEsol single point, 2 runs (16 atoms): 30 s (3×3×3 k-mesh, spin-polarised) and 39 s (245 k-points) on 4 vCPUs (Intel Xeon).", "Our DFT code, PBEsol single point (16 atoms, 245 k-points, spin-polarised): 30 s on 16 vCPUs (Intel Xeon).", "Our DFT code, PBEsol relaxation (16 atoms, 5×5×5 k-mesh, 6 steps): 35 s on 16 vCPUs (Intel Xeon).", "Together these used 22 vCPU-minutes."]}}